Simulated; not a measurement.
{"material": "amorphous Y₀.₇Ti₀.₃O₁.₄₁N₀.₁₆ on GaN", "family": "amorphous insulators on GaN and silicon carbide", "design": {"channel": "GaN", "host": "Y", "guest": "Ti", "share": 0.3, "nitrogen": 0.1}, "what": "one periodic stack of amorphous Y₀.₇Ti₀.₃O₁.₄₁N₀.₁₆ and GaN(0001), with two interfaces", "formula": "Ga120Ti12Y29H18N127O66", "method": "Quenched from the melt with the learned potential PET-MAD, and partly relaxed in r²SCAN with the channel's inner planes held. The barriers use this stack's line-up, HSE06 edges for the channel, and dielectric-dependent PBE0 edges for the vibrating glass. The channel is two mirrored halves, whose backs are capped with hydrogen and face each other across a gap.", "check_against_measurements": {"summary": "Barriers for holes were compared with 18 photoemission values from three groups, mostly of simple oxides on GaN. A change of insulator within one group's values was 0.63 eV off, against 1.03 eV for predicting no change, but among the metal oxides alone it was hardly better than predicting no change. Barriers for electrons failed the same check (1.6 eV off, no better than no change), and oxynitrides, the interface's own dipole and the other properties are unchecked.", "properties": {"barrier for holes": {"bar": "missed, with an error in a change of 0.63 eV, where 0.5 was allowed and predicting no change gives 1.03", "least_change_taken_as_resolved": "0.65 eV"}}, "failed": {"barrier for electrons": "an error in a change of 1.63 eV, against a bar of 0.50 and 1.60 for predicting no change"}}, "known_limit": "Against 12 measured cases on GaN and SiC, ten of this method's conduction edges were within about 0.8 eV, as often high as low. MgO's was about 3 eV too low, and that of an oxide of Al and Ti 1.5 eV too high. So a change in the barrier for electrons between insulators was no better than predicting none.", "caveats": ["By our own rule, a cell is partly crystallised if its cations' strongest Bragg peak is over half a perfect crystal's. Glassy ones have 0.15 to 0.4 of it, and some lie between.", "The hybrid's gaps of these glasses can miss those of real films by about 2 eV either way. Silica's is 9.9 eV against a measured 8.9 (Afanas'ev and Stesmans, 2000), and MgO's barriers on GaN are 2.3 eV for holes and 0.1 for electrons, against a measured 1.2 and 2.8 (Supardan and colleagues, 2019)."], "quench_ps": 13.8, "partly_crystallised": false, "strongest_bragg_peak_of_the_cations": 0.324, "barriers_ev": {"electrons": 0.989, "holes": 0.714}, "r2scan_gap_at_one_k_point_ev": 2.428, "largest_force_left_ev_angstrom": 0.096, "structure_from_learned_potential": {"lattice_angstrom": [[9.567, 5.524, 0.0], [-9.567, 5.524, 0.0], [0.0, 0.0, 45.364]], "sites_fractional": [["Ga", 0.0045, 0.4984, 0.619], ["Ga", 0.1661, 0.8307, 0.6178], ["Ga", 0.0013, 0.9986, 0.6173], ["Ga", 0.1656, 0.3313, 0.6186], ["Ga", 0.3313, 0.6656, 0.6175], ["Ga", 0.3329, 0.1621, 0.6188], ["Ga", 0.5002, 0.4979, 0.6174], ["Ga", 0.6734, 0.833, 0.6212], ["Ga", 0.4965, 0.9963, 0.6187], ["Ga", 0.6711, 0.3326, 0.619], ["Ga", 0.8339, 0.6606, 0.6178], ["Ga", 0.8349, 0.167, 0.6168], ["N", 0.1658, 0.6652, 0.6037], ["N", 0.332, 0.9974, 0.6038], ["N", 0.1686, 0.166, 0.6046], ["N", 0.3318, 0.4975, 0.6043], ["N", 0.5042, 0.8321, 0.6056], ["N", 0.5012, 0.3295, 0.6051], ["N", 0.6685, 0.6645, 0.6043], ["N", 0.8345, 0.9994, 0.6043], ["N", 0.6644, 0.1636, 0.6045], ["N", 0.8371, 0.4968, 0.6044], ["N", 0.9995, 0.8299, 0.604], ["N", 0.002, 0.3333, 0.6035], ["Ga", 0.1662, 0.6663, 0.561], ["Ga", 0.3333, 0.9998, 0.5611], ["Ga", 0.1671, 0.1668, 0.5614], ["Ga", 0.3328, 0.4994, 0.5612], ["Ga", 0.5013, 0.8335, 0.562], ["Ga", 0.5003, 0.3326, 0.5616], ["Ga", 0.6671, 0.667, 0.5615], ["Ga", 0.8329, 0.9994, 0.5613], ["Ga", 0.6659, 0.1663, 0.5614], ["Ga", 0.834, 0.4995, 0.5614], ["Ga", 0.0, 0.8327, 0.5611], ["Ga", 0.0006, 0.3338, 0.561], ["N", 0.0, 0.5, 0.5471], ["N", 0.1667, 0.8333, 0.5471], ["N", 0.0, 0.0, 0.5471], ["N", 0.1667, 0.3333, 0.5471], ["N", 0.3333, 0.6667, 0.5471], ["N", 0.3333, 0.1667, 0.5471], ["N", 0.5, 0.5, 0.5471], ["N", 0.6667, 0.8333, 0.5471], ["N", 0.5, 0.0, 0.5471], ["N", 0.6667, 0.3333, 0.5471], ["N", 0.8333, 0.6667, 0.5471], ["N", 0.8333, 0.1667, 0.5471], ["Ga", 0.0, 0.5, 0.504], ["Ga", 0.1667, 0.8333, 0.504], ["Ga", 0.0, 0.0, 0.504], ["Ga", 0.1667, 0.3333, 0.504], ["Ga", 0.3333, 0.6667, 0.504], ["Ga", 0.3333, 0.1667, 0.504], ["Ga", 0.5, 0.5, 0.504], ["Ga", 0.6667, 0.8333, 0.504], ["Ga", 0.5, 0.0, 0.504], ["Ga", 0.6667, 0.3333, 0.504], ["Ga", 0.8333, 0.6667, 0.504], ["Ga", 0.8333, 0.1667, 0.504], ["N", 0.1667, 0.6667, 0.4899], ["N", 0.3333, 1.0, 0.4899], ["N", 0.1667, 0.1667, 0.4899], ["N", 0.3333, 0.5, 0.4899], ["N", 0.5, 0.8333, 0.4899], ["N", 0.5, 0.3333, 0.4899], ["N", 0.6667, 0.6667, 0.4899], ["N", 0.8333, 1.0, 0.4899], ["N", 0.6667, 0.1667, 0.4899], ["N", 0.8333, 0.5, 0.4899], ["N", 0.0, 0.8333, 0.4899], ["N", 1.0, 0.3333, 0.4899], ["Ga", 0.1667, 0.6667, 0.4467], ["Ga", 0.3333, 1.0, 0.4467], ["Ga", 0.1667, 0.1667, 0.4467], ["Ga", 0.3333, 0.5, 0.4467], ["Ga", 0.5, 0.8333, 0.4467], ["Ga", 0.5, 0.3333, 0.4467], ["Ga", 0.6667, 0.6667, 0.4467], ["Ga", 0.8333, 1.0, 0.4467], ["Ga", 0.6667, 0.1667, 0.4467], ["Ga", 0.8333, 0.5, 0.4467], ["Ga", 0.0, 0.8333, 0.4467], ["Ga", 1.0, 0.3333, 0.4467], ["N", 0.0, 0.5, 0.4326], ["N", 0.1667, 0.8333, 0.4326], ["N", 0.0, 0.0, 0.4326], ["N", 0.1667, 0.3333, 0.4326], ["N", 0.3333, 0.6667, 0.4326], ["N", 0.3333, 0.1667, 0.4326], ["N", 0.5, 0.5, 0.4326], ["N", 0.6667, 0.8333, 0.4326], ["N", 0.5, 0.0, 0.4326], ["N", 0.6667, 0.3333, 0.4326], ["N", 0.8333, 0.6667, 0.4326], ["N", 0.8333, 0.1667, 0.4326], ["Ga", 0.0, 0.5, 0.3895], ["Ga", 0.1667, 0.8333, 0.3895], ["Ga", 0.0, 0.0, 0.3895], ["Ga", 0.1667, 0.3333, 0.3895], ["Ga", 0.3333, 0.6667, 0.3895], ["Ga", 0.3333, 0.1667, 0.3895], ["Ga", 0.5, 0.5, 0.3895], ["Ga", 0.6667, 0.8333, 0.3895], ["Ga", 0.5, 0.0, 0.3895], ["Ga", 0.6667, 0.3333, 0.3895], ["Ga", 0.8333, 0.6667, 0.3895], ["Ga", 0.8333, 0.1667, 0.3895], ["N", 0.1667, 0.6667, 0.3754], ["N", 0.3333, 1.0, 0.3754], ["N", 0.1667, 0.1667, 0.3754], ["N", 0.3333, 0.5, 0.3754], ["N", 0.5, 0.8333, 0.3754], ["N", 0.5, 0.3333, 0.3754], ["N", 0.6667, 0.6667, 0.3754], ["N", 0.8333, 1.0, 0.3754], ["N", 0.6667, 0.1667, 0.3754], ["N", 0.8333, 0.5, 0.3754], ["N", 0.0, 0.8333, 0.3754], ["N", 1.0, 0.3333, 0.3754], ["H", 0.3333, 1.0, 0.3529], ["H", 0.1667, 0.1667, 0.3529], ["H", 0.3333, 0.5, 0.3529], ["H", 0.5, 0.8333, 0.3529], ["H", 0.6667, 0.6667, 0.3529], ["H", 0.6667, 0.1667, 0.3529], ["H", 0.8333, 0.5, 0.3529], ["H", 0.0, 0.8333, 0.3529], ["H", 1.0, 0.3333, 0.3529], ["Ga", 0.0014, 0.5034, 0.0], ["Ga", 0.1705, 0.8398, 0.9995], ["Ga", 0.9973, 0.9998, 0.9996], ["Ga", 0.1688, 0.3364, 0.9987], ["Ga", 0.337, 0.668, 0.0034], ["Ga", 0.3329, 0.1724, 0.002], ["Ga", 0.4987, 0.5012, 1.0], ["Ga", 0.6669, 0.8379, 0.9996], ["Ga", 0.499, 0.0052, 0.0013], ["Ga", 0.6727, 0.3395, 0.9988], ["Ga", 0.8319, 0.6701, 0.9981], ["Ga", 0.8361, 0.1709, 0.0012], ["N", 0.1693, 0.6713, 0.014], ["N", 0.3331, 0.0054, 0.0152], ["N", 0.1617, 0.1667, 0.0141], ["N", 0.3334, 0.4982, 0.015], ["N", 0.5025, 0.8392, 0.0148], ["N", 0.5052, 0.3386, 0.0138], ["N", 0.6652, 0.669, 0.0135], ["N", 0.8328, 0.0012, 0.0144], ["N", 0.6691, 0.1727, 0.0141], ["N", 0.8357, 0.5069, 0.0137], ["N", 0.9998, 0.8343, 0.0129], ["N", 0.0039, 0.3378, 0.0141], ["Ga", 0.1664, 0.6673, 0.0572], ["Ga", 0.333, 0.0003, 0.0576], ["Ga", 0.1653, 0.1666, 0.0571], ["Ga", 0.3332, 0.4986, 0.0577], ["Ga", 0.5011, 0.8346, 0.0576], ["Ga", 0.5016, 0.3345, 0.0571], ["Ga", 0.6667, 0.6669, 0.0568], ["Ga", 0.8333, 0.9999, 0.0573], ["Ga", 0.6672, 0.1681, 0.0572], ["Ga", 0.8336, 0.5012, 0.0568], ["Ga", 0.9998, 0.8332, 0.0566], ["Ga", 0.0013, 0.3343, 0.057], ["N", 0.0, 0.5, 0.0714], ["N", 0.1667, 0.8333, 0.0714], ["N", 0.0, 0.0, 0.0714], ["N", 0.1667, 0.3333, 0.0714], ["N", 0.3333, 0.6667, 0.0714], ["N", 0.3333, 0.1667, 0.0714], ["N", 0.5, 0.5, 0.0714], ["N", 0.6667, 0.8333, 0.0714], ["N", 0.5, 0.0, 0.0714], ["N", 0.6667, 0.3333, 0.0714], ["N", 0.8333, 0.6667, 0.0714], ["N", 0.8333, 0.1667, 0.0714], ["Ga", 0.0, 0.5, 0.1145], ["Ga", 0.1667, 0.8333, 0.1145], ["Ga", 0.0, 0.0, 0.1145], ["Ga", 0.1667, 0.3333, 0.1145], ["Ga", 0.3333, 0.6667, 0.1145], ["Ga", 0.3333, 0.1667, 0.1145], ["Ga", 0.5, 0.5, 0.1145], ["Ga", 0.6667, 0.8333, 0.1145], ["Ga", 0.5, 0.0, 0.1145], ["Ga", 0.6667, 0.3333, 0.1145], ["Ga", 0.8333, 0.6667, 0.1145], ["Ga", 0.8333, 0.1667, 0.1145], ["N", 0.1667, 0.6667, 0.1286], ["N", 0.3333, 1.0, 0.1286], ["N", 0.1667, 0.1667, 0.1286], ["N", 0.3333, 0.5, 0.1286], ["N", 0.5, 0.8333, 0.1286], ["N", 0.5, 0.3333, 0.1286], ["N", 0.6667, 0.6667, 0.1286], ["N", 0.8333, 1.0, 0.1286], ["N", 0.6667, 0.1667, 0.1286], ["N", 0.8333, 0.5, 0.1286], ["N", 0.0, 0.8333, 0.1286], ["N", 1.0, 0.3333, 0.1286], ["Ga", 0.1667, 0.6667, 0.1718], ["Ga", 0.3333, 1.0, 0.1718], ["Ga", 0.1667, 0.1667, 0.1718], ["Ga", 0.3333, 0.5, 0.1718], ["Ga", 0.5, 0.8333, 0.1718], ["Ga", 0.5, 0.3333, 0.1718], ["Ga", 0.6667, 0.6667, 0.1718], ["Ga", 0.8333, 1.0, 0.1718], ["Ga", 0.6667, 0.1667, 0.1718], ["Ga", 0.8333, 0.5, 0.1718], ["Ga", 0.0, 0.8333, 0.1718], ["Ga", 1.0, 0.3333, 0.1718], ["N", 0.0, 0.5, 0.1859], ["N", 0.1667, 0.8333, 0.1859], ["N", 0.0, 0.0, 0.1859], ["N", 0.1667, 0.3333, 0.1859], ["N", 0.3333, 0.6667, 0.1859], ["N", 0.3333, 0.1667, 0.1859], ["N", 0.5, 0.5, 0.1859], ["N", 0.6667, 0.8333, 0.1859], ["N", 0.5, 0.0, 0.1859], ["N", 0.6667, 0.3333, 0.1859], ["N", 0.8333, 0.6667, 0.1859], ["N", 0.8333, 0.1667, 0.1859], ["Ga", 0.0, 0.5, 0.229], ["Ga", 0.1667, 0.8333, 0.229], ["Ga", 0.0, 0.0, 0.229], ["Ga", 0.1667, 0.3333, 0.229], ["Ga", 0.3333, 0.6667, 0.229], ["Ga", 0.3333, 0.1667, 0.229], ["Ga", 0.5, 0.5, 0.229], ["Ga", 0.6667, 0.8333, 0.229], ["Ga", 0.5, 0.0, 0.229], ["Ga", 0.6667, 0.3333, 0.229], ["Ga", 0.8333, 0.6667, 0.229], ["Ga", 0.8333, 0.1667, 0.229], ["N", 0.1667, 0.6667, 0.2431], ["N", 0.3333, 1.0, 0.2431], ["N", 0.1667, 0.1667, 0.2431], ["N", 0.3333, 0.5, 0.2431], ["N", 0.5, 0.8333, 0.2431], ["N", 0.5, 0.3333, 0.2431], ["N", 0.6667, 0.6667, 0.2431], ["N", 0.8333, 1.0, 0.2431], ["N", 0.6667, 0.1667, 0.2431], ["N", 0.8333, 0.5, 0.2431], ["N", 0.0, 0.8333, 0.2431], ["N", 1.0, 0.3333, 0.2431], ["H", 0.3333, 1.0, 0.2656], ["H", 0.1667, 0.1667, 0.2656], ["H", 0.3333, 0.5, 0.2656], ["H", 0.5, 0.8333, 0.2656], ["H", 0.6667, 0.6667, 0.2656], ["H", 0.6667, 0.1667, 0.2656], ["H", 0.8333, 0.5, 0.2656], ["H", 0.0, 0.8333, 0.2656], ["H", 1.0, 0.3333, 0.2656], ["O", 0.0111, 0.5131, 0.9599], ["Y", 0.3034, 0.0655, 0.8117], ["Y", 0.9711, 0.4522, 0.7461], ["O", 0.1828, 0.3301, 0.9577], ["Y", 0.657, 0.7898, 0.8138], ["O", 0.3276, 0.3233, 0.7143], ["Ti", 0.8295, 0.8393, 0.9351], ["N", 0.6998, 0.4845, 0.7131], ["O", 0.0035, 0.9793, 0.6581], ["O", 0.049, 0.3016, 0.7607], ["O", 0.4423, 0.7595, 0.911], ["O", 0.965, 0.1633, 0.7065], ["O", 0.2376, 0.8657, 0.8986], ["Ti", 0.9915, 0.313, 0.6812], ["Y", 0.35, 0.0505, 0.9334], ["O", 0.933, 0.8194, 0.9004], ["O", 0.4885, 0.491, 0.6577], ["N", 0.488, 0.3188, 0.9145], ["Ti", 0.0869, 0.8518, 0.8787], ["O", 0.1437, 0.0022, 0.8542], ["O", 0.7382, 0.4649, 0.8381], ["Y", 0.1079, 0.8093, 0.7402], ["O", 0.3148, 0.4256, 0.8979], ["Ti", 0.6397, 0.472, 0.9331], ["O", 0.5178, 0.0696, 0.9019], ["N", 0.6992, 0.8248, 0.6627], ["O", 0.8175, 0.8818, 0.7715], ["O", 0.8486, 0.6565, 0.6595], ["O", 0.6044, 0.8556, 0.8555], ["Y", 0.6637, 0.0419, 0.9329], ["O", 0.0211, 0.4939, 0.6603], ["O", 0.4386, 0.2653, 0.8424], ["Y", 0.9336, 0.639, 0.8096], ["O", 0.3711, 0.9224, 0.8265], ["O", 0.651, 0.1345, 0.8483], ["O", 0.8377, 0.3355, 0.7067], ["O", 0.184, 0.8311, 0.6585], ["Y", 0.6144, 0.2939, 0.7504], ["O", 0.5197, 0.847, 0.7882], ["Ti", 0.8772, 0.4231, 0.9264], ["O", 0.8489, 0.7768, 0.8289], ["O", 0.3012, 0.836, 0.708], ["Ti", 0.8301, 0.4979, 0.6872], ["O", 0.3005, 0.5134, 0.7896], ["O", 0.7672, 0.2371, 0.7675], ["O", 0.3318, 0.6369, 0.7115], ["O", 0.3545, 0.6567, 0.963], ["O", 0.5387, 0.6559, 0.7333], ["O", 0.3229, 0.1476, 0.6603], ["Y", 0.9826, 0.9737, 0.8068], ["O", 0.1108, 0.4505, 0.7099], ["Y", 0.1482, 0.147, 0.6904], ["Y", 0.0644, 0.4988, 0.863], ["Y", 0.4982, 0.3347, 0.6858], ["O", 0.0136, 0.6904, 0.8574], ["Y", 0.2354, 0.2377, 0.8654], ["O", 0.0498, 0.5474, 0.9066], ["O", 0.6301, 0.6536, 0.9097], ["N", 0.8294, 0.2638, 0.9033], ["O", 0.826, 0.0521, 0.8157], ["O", 0.4913, 0.5039, 0.9571], ["O", 0.0532, 0.2847, 0.8563], ["O", 0.4793, 0.0046, 0.6594], ["Ti", 0.1887, 0.6375, 0.6886], ["O", 0.1947, 0.8557, 0.9592], ["O", 0.8241, 0.9943, 0.9081], ["O", 0.8068, 0.6856, 0.9571], ["Y", 0.7322, 0.6608, 0.7456], ["Ti", 0.3085, 0.9706, 0.6821], ["O", 0.6493, 0.9923, 0.7253], ["Y", 0.8144, 0.0961, 0.864], ["Ti", 0.3318, 0.3247, 0.9321], ["Y", 0.5001, 0.6595, 0.6823], ["O", 0.2253, 0.7161, 0.7613], ["O", 0.8874, 0.816, 0.7144], ["Y", 0.2895, 0.4593, 0.741], ["O", 0.4972, 0.0219, 0.9612], ["N", 0.5645, 0.5767, 0.839], ["Ti", 0.8581, 0.8216, 0.6755], ["O", 0.3188, 0.66, 0.6581], ["O", 0.1754, 0.184, 0.8121], ["Y", 0.616, 0.0736, 0.803], ["O", 0.9113, 0.6136, 0.7628], ["O", 0.1086, 0.8868, 0.789], ["N", 0.7694, 0.4865, 0.9043], ["O", 0.019, 0.6243, 0.708], ["Y", 0.2891, 0.7005, 0.8051], ["O", 0.1886, 0.1591, 0.9113], ["O", 0.1954, 0.9954, 0.7098], ["Y", 0.7702, 0.643, 0.8712], ["Y", 0.4539, 0.815, 0.7407], ["Y", 0.1081, 0.3389, 0.8055], ["Y", 0.4539, 0.6201, 0.8748], ["Y", 0.0032, 0.1798, 0.9315], ["O", 0.8382, 0.1924, 0.6569], ["Y", 0.434, 0.8983, 0.8699], ["O", 0.6873, 0.3515, 0.6601], ["O", 0.8429, 0.1732, 0.9609], ["O", 0.4834, 0.1491, 0.7838], ["Y", 0.6278, 0.2772, 0.8793], ["Y", 0.8465, 0.0862, 0.7485], ["O", 0.1313, 0.3044, 0.6592], ["Ti", 0.57, 0.4326, 0.8211], ["O", 0.614, 0.4722, 0.7812], ["O", 0.2862, 0.6489, 0.855], ["N", 0.6615, 0.8371, 0.9566], ["O", 0.9642, 0.9822, 0.9577], ["Ti", 0.5105, 0.6855, 0.9404], ["O", 0.7073, 0.3792, 0.9579], ["O", 0.0507, 0.5189, 0.813], ["Y", 0.66, 0.1231, 0.6879], ["O", 0.3336, 0.1967, 0.9622], ["O", 0.51, 0.1662, 0.711], ["Y", 0.2041, 0.6881, 0.9369]]}, "structure_after_r2scan": {"lattice_angstrom": [[9.567, 5.524, 0.0], [-9.567, 5.524, 0.0], [0.0, 0.0, 45.364]], "sites_fractional": [["Ga", 0.0037, 0.4978, 0.6191], ["Ga", 0.1656, 0.8293, 0.618], ["Ga", 0.0004, 0.9978, 0.6172], ["Ga", 0.1646, 0.3305, 0.6184], ["Ga", 0.3308, 0.6647, 0.6176], ["Ga", 0.3322, 0.1617, 0.619], ["Ga", 0.4995, 0.4968, 0.6174], ["Ga", 0.672, 0.8315, 0.6213], ["Ga", 0.4962, 0.9965, 0.6191], ["Ga", 0.6702, 0.3324, 0.6196], ["Ga", 0.8333, 0.6602, 0.6179], ["Ga", 0.8338, 0.1669, 0.6171], ["N", 0.1654, 0.6645, 0.6037], ["N", 0.3312, 0.9966, 0.604], ["N", 0.1679, 0.1653, 0.6046], ["N", 0.3312, 0.4968, 0.6043], ["N", 0.5031, 0.832, 0.6058], ["N", 0.5007, 0.3286, 0.6051], ["N", 0.668, 0.6637, 0.6043], ["N", 0.8337, 0.9991, 0.6046], ["N", 0.6638, 0.1637, 0.6048], ["N", 0.8362, 0.4962, 0.6046], ["N", 0.9993, 0.8295, 0.6042], ["N", 0.001, 0.3325, 0.6035], ["Ga", 0.1662, 0.6663, 0.5611], ["Ga", 0.3332, 0.9997, 0.5613], ["Ga", 0.1672, 0.1669, 0.5614], ["Ga", 0.3327, 0.4994, 0.5613], ["Ga", 0.5013, 0.8336, 0.5621], ["Ga", 0.5003, 0.3324, 0.5617], ["Ga", 0.6671, 0.6669, 0.5615], ["Ga", 0.8327, 0.9995, 0.5615], ["Ga", 0.6658, 0.1664, 0.5616], ["Ga", 0.8338, 0.4994, 0.5615], ["Ga", 0.0, 0.8326, 0.5612], ["Ga", 0.0004, 0.3337, 0.561], ["N", 0.0, 0.5, 0.5471], ["N", 0.1667, 0.8333, 0.5471], ["N", 0.0, 0.0, 0.5471], ["N", 0.1667, 0.3333, 0.5471], ["N", 0.3333, 0.6667, 0.5471], ["N", 0.3333, 0.1667, 0.5471], ["N", 0.5, 0.5, 0.5471], ["N", 0.6667, 0.8333, 0.5471], ["N", 0.5, 0.0, 0.5471], ["N", 0.6667, 0.3333, 0.5471], ["N", 0.8333, 0.6667, 0.5471], ["N", 0.8333, 0.1667, 0.5471], ["Ga", 0.0, 0.5, 0.504], ["Ga", 0.1667, 0.8333, 0.504], ["Ga", 0.0, 0.0, 0.504], ["Ga", 0.1667, 0.3333, 0.504], ["Ga", 0.3333, 0.6667, 0.504], ["Ga", 0.3333, 0.1667, 0.504], ["Ga", 0.5, 0.5, 0.504], ["Ga", 0.6667, 0.8333, 0.504], ["Ga", 0.5, 0.0, 0.504], ["Ga", 0.6667, 0.3333, 0.504], ["Ga", 0.8333, 0.6667, 0.504], ["Ga", 0.8333, 0.1667, 0.504], ["N", 0.1667, 0.6667, 0.4899], ["N", 0.3333, 1.0, 0.4899], ["N", 0.1667, 0.1667, 0.4899], ["N", 0.3333, 0.5, 0.4899], ["N", 0.5, 0.8333, 0.4899], ["N", 0.5, 0.3333, 0.4899], ["N", 0.6667, 0.6667, 0.4899], ["N", 0.8333, 1.0, 0.4899], ["N", 0.6667, 0.1667, 0.4899], ["N", 0.8333, 0.5, 0.4899], ["N", 0.0, 0.8333, 0.4899], ["N", 1.0, 0.3333, 0.4899], ["Ga", 0.1667, 0.6667, 0.4467], ["Ga", 0.3333, 1.0, 0.4467], ["Ga", 0.1667, 0.1667, 0.4467], ["Ga", 0.3333, 0.5, 0.4467], ["Ga", 0.5, 0.8333, 0.4467], ["Ga", 0.5, 0.3333, 0.4467], ["Ga", 0.6667, 0.6667, 0.4467], ["Ga", 0.8333, 1.0, 0.4467], ["Ga", 0.6667, 0.1667, 0.4467], ["Ga", 0.8333, 0.5, 0.4467], ["Ga", 0.0, 0.8333, 0.4467], ["Ga", 1.0, 0.3333, 0.4467], ["N", 0.0, 0.5, 0.4326], ["N", 0.1667, 0.8333, 0.4326], ["N", 0.0, 0.0, 0.4326], ["N", 0.1667, 0.3333, 0.4326], ["N", 0.3333, 0.6667, 0.4326], ["N", 0.3333, 0.1667, 0.4326], ["N", 0.5, 0.5, 0.4326], ["N", 0.6667, 0.8333, 0.4326], ["N", 0.5, 0.0, 0.4326], ["N", 0.6667, 0.3333, 0.4326], ["N", 0.8333, 0.6667, 0.4326], ["N", 0.8333, 0.1667, 0.4326], ["Ga", 0.0, 0.5, 0.3895], ["Ga", 0.1667, 0.8333, 0.3895], ["Ga", 0.0, 0.0, 0.3895], ["Ga", 0.1667, 0.3333, 0.3895], ["Ga", 0.3333, 0.6667, 0.3895], ["Ga", 0.3333, 0.1667, 0.3895], ["Ga", 0.5, 0.5, 0.3895], ["Ga", 0.6667, 0.8333, 0.3895], ["Ga", 0.5, 0.0, 0.3895], ["Ga", 0.6667, 0.3333, 0.3895], ["Ga", 0.8333, 0.6667, 0.3895], ["Ga", 0.8333, 0.1667, 0.3895], ["N", 0.1667, 0.6667, 0.3754], ["N", 0.3333, 1.0, 0.3754], ["N", 0.1667, 0.1667, 0.3754], ["N", 0.3333, 0.5, 0.3754], ["N", 0.5, 0.8333, 0.3754], ["N", 0.5, 0.3333, 0.3754], ["N", 0.6667, 0.6667, 0.3754], ["N", 0.8333, 1.0, 0.3754], ["N", 0.6667, 0.1667, 0.3754], ["N", 0.8333, 0.5, 0.3754], ["N", 0.0, 0.8333, 0.3754], ["N", 1.0, 0.3333, 0.3754], ["H", 0.3333, 1.0, 0.3529], ["H", 0.1667, 0.1667, 0.3529], ["H", 0.3333, 0.5, 0.3529], ["H", 0.5, 0.8333, 0.3529], ["H", 0.6667, 0.6667, 0.3529], ["H", 0.6667, 0.1667, 0.3529], ["H", 0.8333, 0.5, 0.3529], ["H", 0.0, 0.8333, 0.3529], ["H", 1.0, 0.3333, 0.3529], ["Ga", 0.0002, 0.5025, 0.9998], ["Ga", 0.1697, 0.8385, 0.9993], ["Ga", 0.9967, 0.9997, 0.9994], ["Ga", 0.1676, 0.3353, 0.9986], ["Ga", 0.336, 0.6673, 0.003], ["Ga", 0.3315, 0.1712, 0.0017], ["Ga", 0.4979, 0.5008, 0.9998], ["Ga", 0.6657, 0.8369, 0.9994], ["Ga", 0.498, 0.0048, 0.0012], ["Ga", 0.6716, 0.3389, 0.999], ["Ga", 0.8313, 0.6702, 0.998], ["Ga", 0.8346, 0.1698, 0.001], ["N", 0.1684, 0.6702, 0.014], ["N", 0.332, 0.0046, 0.0151], ["N", 0.161, 0.1663, 0.0141], ["N", 0.3327, 0.4976, 0.0148], ["N", 0.5015, 0.8384, 0.0147], ["N", 0.5038, 0.3377, 0.0136], ["N", 0.6645, 0.6684, 0.0135], ["N", 0.8321, 0.0005, 0.0143], ["N", 0.6683, 0.1723, 0.0141], ["N", 0.8352, 0.5068, 0.0136], ["N", 0.9994, 0.8344, 0.0127], ["N", 0.0028, 0.3369, 0.0139], ["Ga", 0.1664, 0.6672, 0.0571], ["Ga", 0.3329, 0.0003, 0.0575], ["Ga", 0.1652, 0.1665, 0.057], ["Ga", 0.333, 0.4986, 0.0575], ["Ga", 0.5011, 0.8345, 0.0575], ["Ga", 0.5013, 0.3343, 0.0569], ["Ga", 0.6666, 0.6669, 0.0567], ["Ga", 0.8332, 0.9998, 0.0571], ["Ga", 0.667, 0.1679, 0.0571], ["Ga", 0.8336, 0.5013, 0.0567], ["Ga", 0.9997, 0.8333, 0.0564], ["Ga", 0.0011, 0.3341, 0.0569], ["N", 0.0, 0.5, 0.0714], ["N", 0.1667, 0.8333, 0.0714], ["N", 0.0, 0.0, 0.0714], ["N", 0.1667, 0.3333, 0.0714], ["N", 0.3333, 0.6667, 0.0714], ["N", 0.3333, 0.1667, 0.0714], ["N", 0.5, 0.5, 0.0714], ["N", 0.6667, 0.8333, 0.0714], ["N", 0.5, 0.0, 0.0714], ["N", 0.6667, 0.3333, 0.0714], ["N", 0.8333, 0.6667, 0.0714], ["N", 0.8333, 0.1667, 0.0714], ["Ga", 0.0, 0.5, 0.1145], ["Ga", 0.1667, 0.8333, 0.1145], ["Ga", 0.0, 0.0, 0.1145], ["Ga", 0.1667, 0.3333, 0.1145], ["Ga", 0.3333, 0.6667, 0.1145], ["Ga", 0.3333, 0.1667, 0.1145], ["Ga", 0.5, 0.5, 0.1145], ["Ga", 0.6667, 0.8333, 0.1145], ["Ga", 0.5, 0.0, 0.1145], ["Ga", 0.6667, 0.3333, 0.1145], ["Ga", 0.8333, 0.6667, 0.1145], ["Ga", 0.8333, 0.1667, 0.1145], ["N", 0.1667, 0.6667, 0.1286], ["N", 0.3333, 1.0, 0.1286], ["N", 0.1667, 0.1667, 0.1286], ["N", 0.3333, 0.5, 0.1286], ["N", 0.5, 0.8333, 0.1286], ["N", 0.5, 0.3333, 0.1286], ["N", 0.6667, 0.6667, 0.1286], ["N", 0.8333, 1.0, 0.1286], ["N", 0.6667, 0.1667, 0.1286], ["N", 0.8333, 0.5, 0.1286], ["N", 0.0, 0.8333, 0.1286], ["N", 1.0, 0.3333, 0.1286], ["Ga", 0.1667, 0.6667, 0.1718], ["Ga", 0.3333, 1.0, 0.1718], ["Ga", 0.1667, 0.1667, 0.1718], ["Ga", 0.3333, 0.5, 0.1718], ["Ga", 0.5, 0.8333, 0.1718], ["Ga", 0.5, 0.3333, 0.1718], ["Ga", 0.6667, 0.6667, 0.1718], ["Ga", 0.8333, 1.0, 0.1718], ["Ga", 0.6667, 0.1667, 0.1718], ["Ga", 0.8333, 0.5, 0.1718], ["Ga", 0.0, 0.8333, 0.1718], ["Ga", 1.0, 0.3333, 0.1718], ["N", 0.0, 0.5, 0.1859], ["N", 0.1667, 0.8333, 0.1859], ["N", 0.0, 0.0, 0.1859], ["N", 0.1667, 0.3333, 0.1859], ["N", 0.3333, 0.6667, 0.1859], ["N", 0.3333, 0.1667, 0.1859], ["N", 0.5, 0.5, 0.1859], ["N", 0.6667, 0.8333, 0.1859], ["N", 0.5, 0.0, 0.1859], ["N", 0.6667, 0.3333, 0.1859], ["N", 0.8333, 0.6667, 0.1859], ["N", 0.8333, 0.1667, 0.1859], ["Ga", 0.0, 0.5, 0.229], ["Ga", 0.1667, 0.8333, 0.229], ["Ga", 0.0, 0.0, 0.229], ["Ga", 0.1667, 0.3333, 0.229], ["Ga", 0.3333, 0.6667, 0.229], ["Ga", 0.3333, 0.1667, 0.229], ["Ga", 0.5, 0.5, 0.229], ["Ga", 0.6667, 0.8333, 0.229], ["Ga", 0.5, 0.0, 0.229], ["Ga", 0.6667, 0.3333, 0.229], ["Ga", 0.8333, 0.6667, 0.229], ["Ga", 0.8333, 0.1667, 0.229], ["N", 0.1667, 0.6667, 0.2431], ["N", 0.3333, 1.0, 0.2431], ["N", 0.1667, 0.1667, 0.2431], ["N", 0.3333, 0.5, 0.2431], ["N", 0.5, 0.8333, 0.2431], ["N", 0.5, 0.3333, 0.2431], ["N", 0.6667, 0.6667, 0.2431], ["N", 0.8333, 1.0, 0.2431], ["N", 0.6667, 0.1667, 0.2431], ["N", 0.8333, 0.5, 0.2431], ["N", 0.0, 0.8333, 0.2431], ["N", 1.0, 0.3333, 0.2431], ["H", 0.3333, 1.0, 0.2656], ["H", 0.1667, 0.1667, 0.2656], ["H", 0.3333, 0.5, 0.2656], ["H", 0.5, 0.8333, 0.2656], ["H", 0.6667, 0.6667, 0.2656], ["H", 0.6667, 0.1667, 0.2656], ["H", 0.8333, 0.5, 0.2656], ["H", 0.0, 0.8333, 0.2656], ["H", 1.0, 0.3333, 0.2656], ["O", 0.0095, 0.5108, 0.9597], ["Y", 0.3011, 0.0687, 0.8107], ["Y", 0.9864, 0.4695, 0.7468], ["O", 0.1782, 0.3264, 0.9577], ["Y", 0.6504, 0.7861, 0.8134], ["O", 0.3228, 0.3265, 0.7139], ["Ti", 0.8295, 0.8401, 0.9352], ["N", 0.6953, 0.489, 0.7131], ["O", 0.0008, 0.9782, 0.6579], ["O", 0.0491, 0.3041, 0.76], ["O", 0.4369, 0.7567, 0.9107], ["O", 0.9633, 0.1662, 0.7062], ["O", 0.2296, 0.8591, 0.8976], ["Ti", 0.9922, 0.3156, 0.6808], ["Y", 0.3435, 0.0437, 0.9332], ["O", 0.9285, 0.8153, 0.8998], ["O", 0.4856, 0.4862, 0.6575], ["N", 0.4828, 0.3151, 0.9147], ["Ti", 0.0787, 0.8416, 0.8774], ["O", 0.1338, 0.9917, 0.8529], ["O", 0.72, 0.45, 0.8413], ["Y", 0.1059, 0.8122, 0.7398], ["O", 0.3044, 0.4183, 0.8976], ["Ti", 0.6333, 0.4665, 0.9335], ["O", 0.5109, 0.0631, 0.9018], ["N", 0.6948, 0.8192, 0.6627], ["O", 0.8119, 0.8807, 0.7713], ["O", 0.848, 0.6572, 0.6593], ["O", 0.5943, 0.8482, 0.855], ["Y", 0.6572, 0.0364, 0.9327], ["O", 0.0206, 0.4937, 0.6601], ["O", 0.4251, 0.2592, 0.8431], ["Y", 0.8901, 0.5999, 0.8096], ["O", 0.3652, 0.9203, 0.8251], ["O", 0.6444, 0.1292, 0.8485], ["O", 0.8346, 0.3411, 0.7085], ["O", 0.1842, 0.8254, 0.6588], ["Y", 0.6256, 0.2988, 0.7509], ["O", 0.5084, 0.8403, 0.7878], ["Ti", 0.8735, 0.4215, 0.9262], ["O", 0.8387, 0.7637, 0.8272], ["O", 0.3, 0.8381, 0.7089], ["Ti", 0.8264, 0.4984, 0.6881], ["O", 0.2925, 0.5082, 0.7905], ["O", 0.7651, 0.2297, 0.7693], ["O", 0.3317, 0.6389, 0.7113], ["O", 0.3521, 0.6553, 0.9627], ["O", 0.5356, 0.6552, 0.7343], ["O", 0.3208, 0.1466, 0.6604], ["Y", 0.9784, 0.964, 0.8064], ["O", 0.1106, 0.4534, 0.7092], ["Y", 0.1442, 0.1462, 0.6904], ["Y", 0.0541, 0.4928, 0.8627], ["Y", 0.4936, 0.3321, 0.6866], ["O", 0.9996, 0.6794, 0.856], ["Y", 0.2235, 0.2293, 0.8649], ["O", 0.0439, 0.5439, 0.9061], ["O", 0.6224, 0.6498, 0.9093], ["N", 0.8252, 0.2616, 0.9032], ["O", 0.8188, 0.0414, 0.8164], ["O", 0.4895, 0.5028, 0.9572], ["O", 0.0444, 0.2801, 0.8563], ["O", 0.4799, 0.0081, 0.6598], ["Ti", 0.1884, 0.6403, 0.6883], ["O", 0.1933, 0.8505, 0.9591], ["O", 0.8209, 0.992, 0.9079], ["O", 0.808, 0.6876, 0.9571], ["Y", 0.735, 0.668, 0.7461], ["Ti", 0.3066, 0.969, 0.682], ["O", 0.6481, 0.9948, 0.7254], ["Y", 0.809, 0.0922, 0.8639], ["Ti", 0.3231, 0.3167, 0.9315], ["Y", 0.4967, 0.6522, 0.6827], ["O", 0.2036, 0.6872, 0.7596], ["O", 0.8875, 0.8209, 0.7144], ["Y", 0.2833, 0.4598, 0.7413], ["O", 0.4944, 0.02, 0.9612], ["N", 0.5552, 0.5698, 0.8395], ["Ti", 0.8562, 0.8206, 0.6754], ["O", 0.3192, 0.658, 0.6581], ["O", 0.1662, 0.1799, 0.8129], ["Y", 0.6088, 0.0688, 0.8035], ["O", 0.9123, 0.6199, 0.7625], ["O", 0.1219, 0.9125, 0.784], ["N", 0.7646, 0.4847, 0.9049], ["O", 0.0179, 0.6266, 0.7072], ["Y", 0.276, 0.6946, 0.8044], ["O", 0.1819, 0.1543, 0.9112], ["O", 0.1937, 0.9962, 0.709], ["Y", 0.7618, 0.6395, 0.872], ["Y", 0.4564, 0.8147, 0.7403], ["Y", 0.0987, 0.3325, 0.8055], ["Y", 0.4427, 0.6147, 0.8748], ["Y", 0.9973, 0.1815, 0.9308], ["O", 0.8357, 0.1954, 0.6571], ["Y", 0.4271, 0.8948, 0.8691], ["O", 0.6835, 0.3497, 0.6608], ["O", 0.8376, 0.1688, 0.9608], ["O", 0.4908, 0.1649, 0.7854], ["Y", 0.6229, 0.2736, 0.8802], ["Y", 0.8463, 0.0905, 0.7485], ["O", 0.1288, 0.3032, 0.659], ["Ti", 0.5587, 0.4249, 0.8224], ["O", 0.6421, 0.4855, 0.7845], ["O", 0.2761, 0.6436, 0.8541], ["N", 0.6589, 0.835, 0.9565], ["O", 0.9625, 0.9834, 0.9576], ["Ti", 0.5081, 0.6833, 0.9401], ["O", 0.7025, 0.3765, 0.9583], ["O", 0.0338, 0.5069, 0.8122], ["Y", 0.6602, 0.13, 0.6885], ["O", 0.3264, 0.1891, 0.9619], ["O", 0.5111, 0.1706, 0.7126], ["Y", 0.2007, 0.6839, 0.936]]}, "definitions": "The barrier for holes is the channel's valence edge less the insulator's, and that for electrons is the insulator's conduction edge less the channel's. By our own rule, the glass's valence edge passes over one filled level for every 20 anions, which in oxides usually puts it 0.2 to 0.7 eV under the highest, and with nitrogen can put it further. Its conduction edge passes over up to as many empty levels that are spread over fewer than ten atoms.", "run_times": ["r²SCAN and HSE06 on the channel's crystal (4 atoms): 11 s on 16 vCPUs (Intel Xeon).", "melt, quench and vibrations of the glass with PET-MAD, 6 runs (103 atoms): 1,602 to 2,187 s each on 4 vCPUs (AMD EPYC).", "r²SCAN relaxation of the glass in the DFT code, 6 runs (103 atoms): 245 to 1,110 s each on 16 vCPUs (AMD EPYC, Intel Xeon).", "levels of the glass in the DFT code, once with HSE06 and twice with dielectric-dependent PBE0, 6 runs (103 atoms): 384 to 641 s each on 16 vCPUs (Intel Xeon).", "melt and quench of the insulator on the channel with PET-MAD, 10 runs (282 atoms): 990 to 2,743 s each on 16 vCPUs (AMD EPYC).", "r²SCAN relaxation of the stack in the DFT code, 10 runs (372 atoms): 400 to 1,207 s each on 16 vCPUs (AMD EPYC, Intel Xeon)."]}